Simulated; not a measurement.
{"step": "MoBr4* → MoBr3* + Br*", "face": "Mo(321)", "about": "Part of a network of reactions for the thermal atomic layer deposition of Mo on itself. The slab was cut from the crystal at rev-vdW-DF2's lattice (a = 3.149 Å), and is 8.2 Å thick, with its lowest 45% of atoms held. It has narrow (110) terraces, between close-packed steps. In rev-vdW-DF2's tests of this slab with Cl, CO and an adatom, a finer k-mesh than the energies' moved an energy of adsorption by up to 0.02 eV (0.9%), a wider cell (where the site was the same) by 0.010 eV (0.5%), and more held layers by 0.007 eV (0.4%), where the percentages are of those energies' mean size.", "method": "Plane-wave PAW DFT in our DFT code. rev-vdW-DF2 made the structures and vibrations, from starts that learned potentials proposed, and r²SCAN+rVV10, optB88-vdW and RPBE are single points on those structures. optB88-vdW is close kin to rev-vdW-DF2, so their agreement shows little, and RPBE has no dispersion, so it binds large fragments too weakly. A star marks what is adsorbed. Each fragment is alone in its cell on a clean face, where a film that grows is crowded and rough. Energies are electronic, with no zero-point energy unless they say so. The slab is Mo66, with its lowest 30 atoms held, in a cell of 1.11 nm² by 25 Å, with a dipole correction. Its k-mesh is 2×2 shifted for structures and 3×3 for energies, which are extrapolated from a Gaussian smearing of 0.2 eV. Each energy had a search for lower electronic states. rev-vdW-DF2's also tested for a magnet, and the other methods have spin only where it found one. Wavenumbers are with the slab held still, so by the reduced mass the stretch of a bond to one of its atoms is too low, by up to about half where that atom is much the lighter. Reactants and products are each at their lowest found, and apart, from runs that aren't among those timed here. For a metal complex that any cycle doses, a whole silane, H2, O2, O3 and N2O, that is only among the forms in which it lands from the gas. Free molecules and solids were relaxed in rev-vdW-DF2 too, in cells and meshes of their own, and each method has one cutoff for them and the slab. Atoms count as bonded within 1.22 times the sum of their covalent radii plus 0.1 Å, and hollows of different stacking aren't told apart.", "search": "The learned potential PET-MAD began 18 scans and 40 guesses with the bonds half made, and refined the lowest, which it also tried at 24 other places. Another learned potential climbed from 32 copies of the lowest tops. DFT tried 2 of the lowest paths, and a lower one may exist. Moves between sites and conformers are taken to be faster than the step. One calculator jumped between all these structures, which is the likely cause of any warning on its trajectory's energy.", "known_errors": ["Against 15 barriers of small molecules on Ru, Rh, Ir and NiAl, derived from measurements (three are those of functionals that match molecular beams, one of them RPBE), the mean absolute error was 0.41 eV (46% of the mean size) in rev-vdW-DF2, 0.50 (55%) in r²SCAN+rVV10, 0.35 (39%) in optB88-vdW and 0.16 (18%) in RPBE. On average rev-vdW-DF2 put the 7 from the gas 0.56 eV (77%) too low, the 5 splittings on the surface 0.29 eV (31%) too low and the 3 recombinations 0.28 eV (22%) too high. In rev-vdW-DF2, 29 differences between them of over 0.2 eV (0.87 on average) were 58% off, and 86% had the right sign. So rev-vdW-DF2 missed our pass mark (0.2 eV and 25%, with differences under 50% off and 85% right in sign). RPBE met it. Trends between faces are barely tested. No measured case had a halogen, a precursor or a large ligand, or was on Mo or a silicide.", "In all 26 whole reactions that were checked against tabulated enthalpies (of metal halides, carbonyls and RuO₄), all four methods put the way from the gaseous precursor to the film too far uphill, by a mean 1.6 to 1.9 eV a molecule (47% to 57% of the mean size). Their spread doesn't show this error, and how it's shared among the steps is unknown.", "A random 162 steps were searched again on PET-MAD alone, about three times as hard and from another seed. In rev-vdW-DF2 its top was over 0.1 eV lower (about 14% of a typical barrier) in 24, and that much higher in 11. Only 10 of the lower ones were converged saddles that lead to the products, and those were at most 0.5 eV lower.", "As a test of the program alone, VASP made r²SCAN+rVV10 single points on the same structures for 1099 steps of smaller fragments without spin. Its barriers differed from our DFT code's by a mean 0.004 eV (0.6% of their mean size), and by at most 0.03."], "outcome": "The top is a saddle that was converged on DFT's forces, with a negative curvature along its mode. DFT relaxations from its two sides gave the structures before and after it. Those could stop at 0.05 eV/Å, so either may be a shelf and no true minimum.", "top_above_the_reactants_eV": {"rev-vdW-DF2": 0.03, "r²SCAN+rVV10": 0.04, "optB88-vdW": 0.06, "RPBE": 0.07, "range": "0.04 eV, of values near zero (0.03 eV without RPBE)"}, "top_above_the_free_molecule_eV": {"rev-vdW-DF2": -6.55, "r²SCAN+rVV10": -6.87, "optB88-vdW": -6.41, "RPBE": -4.28, "range": "2.59 eV, 43% of their mean size (0.46 eV without RPBE)", "signs": "agree"}, "reaction_energy_eV": {"rev-vdW-DF2": -0.3, "r²SCAN+rVV10": -0.28, "optB88-vdW": -0.33, "RPBE": -0.54, "range": "0.26 eV, 72% of their mean size (0.05 eV without RPBE)", "signs": "agree"}, "rates": {"about": "By transition-state theory, at kT/h over the highest in free energy of the top and the two sides, with no tunnelling, diffusion or count of equivalent paths. Where two fragments meet, a constant is per site, and is to be multiplied by both coverages. The adsorbate's atoms vibrate harmonically on a rigid slab, with imaginary modes and those under 50 cm⁻¹ raised to that, which understates the entropy of what is loosely bound.", "°C": [200, 300, 400], "forward": {"rev-vdW-DF2_zero_point_change_to_the_top_eV": -0.01, "rev-vdW-DF2_prefactor_over_the_top_at_300_°C_per_s": "2.9e+12", "log10_rate_constant_per_s": {"rev-vdW-DF2": [12.2, 12.3, 12.3], "r²SCAN+rVV10": [12.2, 12.2, 12.3], "optB88-vdW": [11.9, 12.0, 12.1], "RPBE": [11.7, 11.9, 12.0], "range": [0.5, 0.4, 0.3], "range_without_RPBE": [0.3, 0.3, 0.2]}}, "backward": {"rev-vdW-DF2_zero_point_change_to_the_top_eV": -0.01, "rev-vdW-DF2_prefactor_over_the_top_at_300_°C_per_s": "2.3e+12", "log10_rate_constant_per_s": {"rev-vdW-DF2": [8.9, 9.5, 10.0], "r²SCAN+rVV10": [9.1, 9.7, 10.1], "optB88-vdW": [8.3, 9.0, 9.5], "RPBE": [5.8, 7.0, 7.8], "range": [3.3, 2.7, 2.3], "range_without_RPBE": [0.8, 0.7, 0.6]}}, "from_the_gas": {"about": "Of an ideal gas that is trapped at every collision, and then either leaves or takes this step, on 15 sites a nm².", "collisions_per_site_and_s_at_10_Pa": [4000.0, 3600.0, 3300.0], "log10_chance_per_collision": {"rev-vdW-DF2": [0.0, 0.0, 0.0], "r²SCAN+rVV10": [0.0, 0.0, 0.0], "optB88-vdW": [0.0, 0.0, 0.0], "RPBE": [0.0, 0.0, 0.0], "range": [0.0, 0.0, 0.0], "range_without_RPBE": [0.0, 0.0, 0.0]}}}, "in_rev-vdW-DF2": {"apart": {"MoBr4*": "Mo to 4 Mo; Br to 2 Mo (×3); Br to 3 Mo", "MoBr3*": "Mo to 4 Mo; Br to 2 Mo; Br to 3 Mo; Br to 1 Mo", "Br*": "Br to 2 Mo"}, "along_the_path": {"before": {"eV_against_the_top_on_the_structures_mesh": -0.03, "parting_Mo1–Br4_Å": 2.84, "bonded": "Mo to 4 Mo; Br to 2 Mo (×3); Br to 3 Mo"}, "top": {"eV_against_the_top_on_the_structures_mesh": 0.0, "parting_Mo1–Br4_Å": 2.91, "bonded": "Mo to 4 Mo; Br to 3 Mo (×2); Br to 2 Mo (×2)"}, "after": {"eV_against_the_top_on_the_structures_mesh": -1.44, "parting_Mo1–Br4_Å": 3.53, "bonded": "Mo to 6 Mo; Br to 3 Mo (×2); Br to 2 Mo (×2)"}}, "at_the_top": {"bonds_to_the_slab_Å": {"Mo1–Mo(s)": [2.44, 2.45, 3.2, 3.32], "Br2–Mo(s)": [2.69, 2.76, 3.04], "Br3–Mo(s)": [2.69, 2.87], "Br4–Mo(s)": [2.75, 2.75, 2.96], "Br5–Mo(s)": [2.69, 2.76]}, "own_bonds_Å": {"Mo1–Br2": 2.86, "Mo1–Br3": 2.77, "Mo1–Br4": 2.91, "Mo1–Br5": 2.75}, "bader_charge_e": -1.58, "bader_charges_e": {"Mo1": 0.54, "Br2": -0.5, "Br3": -0.54, "Br4": -0.52, "Br5": -0.56}, "work_function_eV": {"clean": 4.45, "with_it": 4.32}, "d_band_centre_of_the_bonded_atoms_when_clean_eV": -0.19, "largest_move_of_a_slab_atom_Å": 0.1, "wavenumbers_cm-1": "21i 37 53 63 74 78 81 96 117 124 132 134 145 155 184", "structure_Å": "Mo1 0.00 0.00 1.16; Br2 -2.39 1.55 1.30; Br3 1.12 2.23 2.36; Br4 2.47 -1.44 1.67; Br5 -1.63 -2.00 2.12; Mo(s) -1.50 -1.02 -1.48; Mo(s) -0.55 1.42 -0.76; Mo(s) 1.50 -0.47 -0.71; Mo(s) 2.45 1.94 0.04; Mo(s) -3.47 0.85 -1.46; Mo(s) -2.51 3.36 -0.68; Mo(s) 0.50 3.84 0.07; Mo(s) 3.50 -2.37 -0.70; Mo(s) 4.42 0.03 0.00; Mo(s) -1.44 -3.69 0.04; Mo(s) -3.46 -1.82 0.07"}}, "notes": ["Past the top further bonds part, to give MoBr2* + 2 Br*, so the path doesn't end at the equation's products, and any backward rate follows only from detailed balance."], "doubts": ["Some of these results are doubtful; see the notes after them."], "notes_on_the_results": {"doubts": ["On PET-MAD the molecule broke as it landed in 93 of 112 tries, so it probably also has a faster way to split than this one."]}, "run_times": ["a search for a fragment's poses with the learned potential PET-MAD (71 atoms): 578 s on 16 vCPUs (AMD EPYC).", "a search for a step's saddles with the learned potential PET-MAD (71 atoms): 878 s on 16 vCPUs (AMD EPYC).", "rev-vdW-DF2 search for a saddle and its ends in our DFT code, with the learned potential PET-MAD choosing the steps (71 atoms): 1,794 s on 16 vCPUs (AMD EPYC).", "rev-vdW-DF2 relaxation of a slab in our DFT code (66 atoms): 29 s on 16 vCPUs (AMD EPYC).", "rev-vdW-DF2 single point on a slab in our DFT code, with a search for lower electronic states, 3 runs (66 to 71 atoms): 16 to 970 s each on 16 vCPUs (AMD EPYC, Intel Xeon).", "r²SCAN+rVV10 single point on a slab in our DFT code, with a search for lower electronic states, 2 runs (66 to 71 atoms): 117 to 140 s each on 16 vCPUs (AMD EPYC).", "optB88-vdW single point on a slab in our DFT code, with a search for lower electronic states, 2 runs (66 to 71 atoms): 36 to 162 s each on 16 vCPUs (AMD EPYC, Intel Xeon).", "RPBE single point on a slab in our DFT code, with a search for lower electronic states, 2 runs (66 to 71 atoms): 34 to 144 s each on 16 vCPUs (AMD EPYC, Intel Xeon).", "searches for saddles and their ends with a learned potential, and not DFT (71 atoms): 8 s on one shared H100.", "rev-vdW-DF2 force constants of an adsorbate by finite differences in our DFT code (71 atoms): 613 s on 16 vCPUs (Intel Xeon)."]}